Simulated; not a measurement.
{"formula": "La4RuSn3", "space_group": "Pmm2", "property": "relaxed structure and formation energy", "method": {"name": "r²SCAN", "program": "dft", "known_error": "On alloys and other crystals with few anions or none in our tests, it missed measured formation enthalpies by 0.05 eV per atom and volumes by 1.5% on average. Its competing phases and elements may have used any of our builds. Put on one zero, their energies agreed within 0.13 meV per atom in nine of ten, but about one magnetic run in fifty ended in another state."}, "notes": ["A learned potential took the relaxation's first steps, and DFT finished it. No distortion of lower symmetry was looked for, except any that an order of spins or orbitals brings, so the crystal may be unstable against one.", "The values with spin–orbit coupling rest on a further run, with no atom moved and the spins started along c. All the others leave it out.", "The hull is built from a list of measured and predicted phases of these elements, in the same method. Most of those were relaxed by a learned potential and then loosely by DFT, which in a few left the potential's cell as it was.", "In our tests the cohesive energies of 22 transition metals missed by 0.4 eV per atom on average, and a compound carries its elements' errors in proportion.", "The states at the Fermi level are averaged over about 0.1 eV.", "A label such as La1 counts that element's sites, in the structure's order.", "The formation energy is relative to double hcp La, hcp Ru and grey Sn.", "Our list of phases has no other structure of this formula, so none was compared.", "r²SCAN puts grey tin, the reference for Sn, about 0.1 eV per atom too far below white tin, the metal (against the real difference in Mehl et al., arXiv:2010.07168). So a metal's formation energy can be about 0.1 eV too high for each Sn atom, as our fit to measured intermetallics also finds, with a wide scatter. That changes its energy above the hull only where elemental Sn is a competing phase."], "caution": "Some of these results are doubtful; see the notes after them.", "structure": {"cell": {"a": 4.479, "b": 4.744, "c": 11.4}, "sites": [["La", "1a", 0, 0, 0], ["La", "1b", 0, 0.5, 0.4304], ["La", "1c", 0.5, 0, 0.6664], ["La", "1d", 0.5, 0.5, 0.1712], ["Ru", "1a", 0, 0, 0.202], ["Sn", "1b", 0, 0.5, 0.7223], ["Sn", "1c", 0.5, 0, 0.3667], ["Sn", "1d", 0.5, 0.5, 0.8914]], "relaxed_in": "r²SCAN", "before_relaxation": {"source": "a calculated one from the Alexandria database", "space_group": "Pmm2", "cell": {"a": 4.489, "b": 4.732, "c": 11.346}, "sites": [["La", "1a", 0, 0, 0], ["La", "1b", 0, 0.5, 0.4311], ["La", "1c", 0.5, 0, 0.6725], ["La", "1d", 0.5, 0.5, 0.1771], ["Ru", "1a", 0, 0, 0.2117], ["Sn", "1b", 0, 0.5, 0.7225], ["Sn", "1c", 0.5, 0, 0.3756], ["Sn", "1d", 0.5, 0.5, 0.8965]]}}, "values": {"formation_energy_eV_per_atom": -0.729, "energy_above_hull_meV_per_atom": 86, "cohesive_energy_eV_per_atom": 4.7, "band_gap_eV": 0.0, "states_at_fermi_level_per_eV_per_atom": 0.57, "unenhanced_sommerfeld_coefficient_mJ_per_K2_per_mol_of_atoms": 1.34, "density_g_per_cm3": 6.94, "volume_Å3_per_atom": 30.28, "magnetic_order": "ferromagnetic", "kind_of_order_is_decided_in_this_method": true, "net_moment_μB_per_formula_unit": 0.84, "formation_energy_with_spin_orbit_eV_per_atom": -0.73, "band_gap_with_spin_orbit_eV": 0.0, "states_at_fermi_level_with_spin_orbit_per_eV_per_atom": 0.57, "dimensions_of_bonding": 3, "is_polar": true, "nearest_neighbours_Å": {"La–Ru": 2.3, "Ru–Sn": 2.92, "Sn–Sn": 2.95, "La–Sn": 3.19}, "neighbours": {"La1": "1 Ru at 2.30 Å, 4 Sn at 3.49 Å and 4 La at 3.80 Å [2 more Sn at 3.96 Å]", "La2": "5 Sn (1 at 3.33 and 4 at 3.34 Å), 2 Ru at 3.52 Å and 2 La at 3.71 Å", "La3": "7 Sn (4 at 3.32, 1 at 3.42 and 2 at 3.49 Å)", "La4": "3 Sn (1 at 3.19 and 2 at 3.25 Å), 4 Ru at 3.28 Å and 6 La (2 at 3.71 and 4 at 3.80 Å)", "Ru": "7 La (1 at 2.30, 4 at 3.28 and 2 at 3.52 Å) and 2 Sn at 2.92 Å", "Sn1": "2 Sn at 2.95 Å (99° apart) and 5 La (4 at 3.32 and 1 at 3.33 Å) [2 more La at 3.96 Å]", "Sn2": "2 Ru at 2.92 Å (100° apart) and 7 La (2 at 3.25, 4 at 3.34 and 1 at 3.42 Å)", "Sn3": "2 Sn at 2.95 Å and 7 La (1 at 3.19 and 6 at 3.49 Å)"}, "lowest_mixture_of_other_formulas": [{"formula": "La4Sn3", "space_group": "I-43d", "share_of_atoms": 0.875, "formation_energy_eV_per_atom": -0.931, "structure_is_by_analogy": true}, {"formula": "Ru", "share_of_atoms": 0.125}], "energy_above_that_mixture_meV_per_atom": 86}, "notes_on_the_results": {"notes": ["DFT often gives a metal weak moments that the real one lacks, so this one's may not be real."]}, "run_times": {"relaxation_and_ground_state": ["The learned potential PET-MAD, first guess at the structure, which DFT may not use (8 atoms): 15 s on 4 vCPUs (Intel Xeon).", "r²SCAN single point, 9 runs (8 atoms): from 17 s (128 k-points, light settings) to 60 s (128 k-points, spin-polarised, light settings) on 4 vCPUs (AMD EPYC), summing to 6.4 min.", "r²SCAN single point, 2 runs (spin-polarised): 19 s (16 atoms, 64 k-points, light settings) and 27 s (8 atoms, 384 k-points) on 16 vCPUs (AMD EPYC).", "r²SCAN relaxation, 2 runs (8 atoms, 168 k-points, 6 steps): 17 s and 36 s (spin-polarised) on 16 vCPUs (AMD EPYC).", "r²SCAN single point with band energies (8 atoms, 384 k-points, bands at 186 k-points, spin-polarised): 44 s on 16 vCPUs (AMD EPYC).", "r²SCAN single point with density of states (8 atoms, 108 k-points, 864-point k-mesh for the density of states, spin-polarised): 33 s on 16 vCPUs (AMD EPYC).", "r²SCAN+SOC single point with density of states (8 atoms, 108 k-points, 864-point k-mesh for the density of states): 82 s on 16 vCPUs (AMD EPYC).", "Together these used 95 vCPU-minutes."]}}